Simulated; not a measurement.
{"formula": "CoMn3O8", "space_group": "P6_3mc", "property": "refractive index and optical absorption", "method": {"name": "r²SCAN+U by independent particles, moved to HSE06's gap, without excitons, local fields, phonons or spin–orbit coupling", "program": "dft", "known_error": "We have no test on magnets, and in our tests on 54 other crystals with direct gaps over 1.2 eV, it missed the refractive index measured below the gap by 3% on average."}, "notes": ["The onsets share the error of HSE06's gap. In our tests on 44 magnetic insulators of 3d metals, HSE06 missed the measured gap, mostly an edge of absorption, by 0.7 eV on average, and was usually too wide.", "Coordinates of k are in the reciprocal axes of the conventional cell.", "The remaining notes are on the crystal's structure and ground state.", "In our tests on oxides, the gap in r²SCAN with a U missed measured ones by 0.5 eV on average, and was about as often too wide as too narrow.", "r²SCAN+U can choose the wrong magnetic order, or give one to a crystal that really has none."], "caution": "Some of these results are doubtful; see the notes after them.", "values": {"refractive_index_at_long_wavelengths": 2.7, "electronic_permittivity": 7.28, "refractive_index_at_589_nm": 2.99, "refractive_index_at_589_nm_by_polarisation": {"across c": 3.0, "along c": 2.97}, "birefringence_at_long_wavelengths": 0.041, "birefringence_at_589_nm": 0.024, "abbe_number": null, "onset_of_direct_absorption_at_1_per_μm_eV": 2.39, "onset_above_band_gap_eV": 0.07, "onset_of_direct_absorption_at_10_per_μm_eV": 2.8, "direct_absorption_at_589_nm_per_μm": 0, "efficiency_of_an_ideal_solar_cell_0.5_μm_thick_by_direct_absorption_percent": 14.0}, "structure": {"cell": {"a": 5.66, "c": 8.519}, "sites": [["Co", "2b", "1/3", "2/3", 0], ["Mn", "6c", 0.1676, 0.8324, 0.2766], ["O", "2a", 0, 0, 0.1683], ["O", "2b", "1/3", "2/3", 0.3886], ["O", "6c", 0.169, 0.831, 0.8862], ["O", "6c", 0.4781, 0.5219, 0.1435]], "relaxed_in": "r²SCAN+U (U = 2.3 eV on Co and 1.7 eV on Mn)", "starting_structure": "a calculated one from the Materials Project"}, "ground_state": {"method": "r²SCAN+U", "program": "dft", "energy_above_hull_meV_per_atom": 92, "magnetic_order": "ferrimagnetic"}, "notes_on_the_results": {"notes": ["Every transition is moved up by 1.26 eV, which makes the least direct gap 2.39 eV, as in HSE06. The band gap in HSE06 is 2.32 eV, and without phonons nothing is absorbed between the two.", "The transition across r²SCAN+U's least direct gap, at a point near k = (0.21, 0.17, 0), is weak: its Kane energy 2|p|²/m is 0.05 eV, as a mean over polarisations (0.06 across c and 0.02 along c). The first transition at that point whose mean Kane energy is 1 eV or more lies 2.29 eV higher.", "Up to 9 eV, the mean ε₂, smoothed by 0.1 eV, has peaks of 1.9 at 2.9 eV, 10 at 3.8 eV and 11 at 5.4 eV.", "The mean index rises by 0.1710 from 656 to 486 nm, for an Abbe number of 11.6, which doesn't count, since the crystal absorbs at or near those wavelengths.", "Sunlight (AM1.5G) offers 8.6 mA/cm² above the band gap of 2.32 eV, of which a film 500 nm thick on a mirror, with no reflection at its front, absorbs 7.5 by direct transitions. With only the radiative loss of a perfect absorber with that gap, a film's efficiency would be 14.0%. That is as uncertain as the absorption near the edge.", "The shift exceeds the gap that it corrects, so the strength of the absorption near the edge is uncertain. Where that absorption is strong, the index is uncertain too, even at long wavelengths. In a magnet one shift for all transitions is crude, and those within an ion's own shell, which colour many such crystals, are missing.", "The remaining notes are on the crystal's structure and ground state.", "The gap depends on the magnetic order: on the k-points of the final runs in r²SCAN+U, an order with opposed spins at +2.1 meV per Co or Mn atom has a gap about 0.4 eV wider than the given order's."]}, "run_times": {"this_property": ["HSE06 single point with band energies (24 atoms, 48 k-points, bands at 7 k-points, spin-polarised): 2.3 min on 16 vCPUs (Intel Xeon).", "r²SCAN+U single point with independent-particle optics (24 atoms, 245 k-points, 217 bands, k·p interpolation between the k-points, spin-polarised): 74 s on 16 vCPUs (AMD EPYC).", "r²SCAN+U single point with independent-particle optics (24 atoms, 245 k-points, 1 k-point for the optics, 70 empty bands, spin-polarised): 58 s on 16 vCPUs (AMD EPYC).", "Together these used 71 vCPU-minutes."]}}